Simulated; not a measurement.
{"formula": "AgZnPO4", "space_group": "P2_1/c", "property": "band gap under pressure", "method": {"name": "r²SCAN, from cells of slightly less and more volume with the shape and atoms relaxed, at 0 K", "program": "dft", "known_error": "In our tests of r²SCAN on nine mostly stiff crystals without moments, the gap's dE/d ln V was on average 1.0 eV from the measured one and its dE/dP 7 meV per GPa, though a soft crystal's error per GPa can be many times that."}, "notes": ["The remaining notes are on the crystal's structure and ground state.", "r²SCAN puts Cu's and Ag's filled d levels too high, so such a compound's gap is typically 0.8 to 1.5 eV too narrow, and can close."], "caution": "Some of these results are doubtful; see the notes after them.", "values": {"gap_slope_with_pressure_meV_per_GPa": null, "gap_slope_with_log_volume_eV": null, "least_direct_gap_slope_with_log_volume_eV": 1.35, "hydrostatic_bulk_modulus_GPa": 67.2}, "structure": {"cell": {"a": 5.119, "b": 10.447, "c": 8.871, "beta": 124.08}, "sites": [["Ag", "4e", 0.1705, 0.1058, 0.4843], ["Zn", "4e", 0.3429, 0.6579, 0.5262], ["P", "4e", 0.3853, 0.1059, 0.2066], ["O", "4e", 0.0709, 0.1221, 0.1905], ["O", "4e", 0.3509, 0.671, 0.1155], ["O", "4e", 0.351, 0.1645, 0.0377], ["O", "4e", 0.4771, 0.5371, 0.7237]], "relaxed_in": "r²SCAN", "starting_structure": "a measured one from the Crystallography Open Database"}, "ground_state": {"method": "r²SCAN", "program": "dft", "energy_above_hull_meV_per_atom": 0, "band_gap_eV": 2.26, "magnetic_order": "none"}, "notes_on_the_results": {"notes": ["With 2% less and more volume (steps of 0.02 in ln V), and the shape and atoms relaxed, the pressure changes by +1.37 and −1.32 GPa, which is a bulk modulus of 67.2 GPa. Each 1% of volume changes a by 0.55%, b by 0.26% and c by 0.36%, and the angles too.", "The r²SCAN gap changes by +3 meV when squeezed and by −13 meV when stretched. Those make no single slope, as the top of the valence bands moves to another k-point when squeezed. The squeezed side alone gives a dE/d ln V of −0.14 eV and the stretched side −0.63, and neither counts as a result.", "The least direct gap changes by −29 meV when squeezed and by +25 meV when stretched, so its dE/d ln V is 1.35 eV and its dE/dP is −20.2 meV per GPa.", "The remaining notes are on the crystal's structure and ground state.", "An estimate puts this formula's other structure higher. It rests on a stored DFT result in the DFT code's r²SCAN+rVV10, shifted by a fit to the scale of the DFT code's r²SCAN. Only the shift depends on a structure that a learned potential relaxed."]}, "run_times": {"this_property": ["r²SCAN relaxation in a fixed cell, 9 runs (28 atoms, 108 k-points): from 26 s (2 steps) to 55 s (6 steps) on 16 vCPUs (AMD EPYC), summing to 6.0 min.", "r²SCAN single point with band energies, 3 runs (28 atoms, bands at 35 k-points): from 12 s (24 k-points) to 13 s (36 k-points) on 16 vCPUs (AMD EPYC), summing to 38 s.", "Together these used 1.8 vCPU-hours."]}}